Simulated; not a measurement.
{"formula": "Ba3ThSe7", "space_group": "Imm2", "property": "relaxed structure and ground state", "method": {"name": "optB86b-vdW", "program": "VASP 6.6.1", "in_general": "The crystal is relaxed with density functional theory in VASP, a plane-wave PAW code, using optB86b-vdW, a nonlocal van der Waals functional, with spin. DFT starts from a learned potential's guess (PET-MAD or PET-OMat) where that lies near the starting structure, and from the starting structure too where the guess goes far. A few collinear magnetic orders are tried wherever a moment survives, and the relaxation keeps the starting symmetry unless such an order lowers it. All this is at 0 K, for perfectly ordered crystals, without zero-point energy, spin–orbit coupling or a Hubbard U. VASP gives the energies, forces and stresses, and our own optimiser moves the atoms and the cell, with the stress corrected for the finite cutoff."}, "notes": ["Thorium has no stable isotope, so this crystal is radioactive."], "structure": {"cell": {"a": 5.811, "b": 12.446, "c": 9.508}, "sites": [["Ba", "2a", 0, 0, 0], ["Ba", "4d", 0, 0.2608, 0.2895], ["Th", "2b", 0, 0.5, 0.9058], ["Se", "2a", 0, 0, 0.3495], ["Se", "4c", 0.2915, 0, 0.6972], ["Se", "4d", 0, 0.2655, 0.9458], ["Se", "4d", 0, 0.4027, 0.6107]], "relaxed_in": "optB86b-vdW", "starting_structure": "a calculated one from the Materials Project", "before_relaxation": {"space_group": "Imm2", "cell": {"a": 5.867, "b": 12.618, "c": 9.625}, "sites": [["Ba", "2a", 0, 0, 0], ["Ba", "4d", 0, 0.2606, 0.2925], ["Th", "2b", 0, 0.5, 0.9085], ["Se", "2a", 0, 0, 0.35], ["Se", "4c", 0.2969, 0, 0.6985], ["Se", "4d", 0, 0.268, 0.9487], ["Se", "4d", 0, 0.4057, 0.614]]}}, "values": {"volume_Å3_per_atom": 31.25, "density_g_per_cm3": 5.78, "formation_energy_eV_per_atom": -1.706, "band_gap_eV": 0.75, "least_direct_gap_eV": 0.77, "magnetic_order": "none"}, "notes_on_the_results": {"notes": ["Relaxed Ba₃ThSe₇: space group Imm2, 11 atoms in the primitive cell, 31.25 Å³ per atom, 5.78 g/cm³", "Neighbours: Ba1 has 9 Se (5 at 3.32 and 4 at 3.34 Å). Ba2 has 9 Se at 3.27 to 3.93 Å. Th has 8 Se at 2.94 to 3.06 Å. Se1 has 2 Th at 2.95 Å (159° apart) and 3 Ba (2 at 3.30 and 1 at 3.32 Å). Se2 has 1 Se at 2.42 Å, 1 Th at 3.02 Å and 3 Ba (2 at 3.33 and 1 at 3.34 Å). Se3 has 1 Th at 2.94 Å and 4 Ba (1 at 3.27, 2 at 3.28 and 1 at 3.34 Å). Se4 has 1 Se at 2.42 Å, 1 Th at 3.06 Å and 5 Ba (2 at 3.32, 1 at 3.53 and 2 at 3.93 Å).", "Formation energy: −1.706 eV per atom, from bcc Ba (space group Im-3m), fcc Th (space group Fm-3m) and trigonal Se (space group P3_121).", "Magnetism: no moments survive from a start with parallel spins.", "Band gap (optB86b-vdW): 0.75 eV, indirect, from a point near k = (0.54, 0, 0) to the zone-boundary point k = (0.5, 0.5, 0). At their nearest, the two edges' k-points lie 0.26 Å⁻¹ apart. The least direct gap is 0.77 eV, at a point near k = (0.5, 0.06, 0). Here k is in the reciprocal axes of the conventional cell."]}, "run_times": {"this_calculation": ["VASP, optB86b-vdW single point, 2 runs (11 atoms): 64 s (3×3×3 k-mesh, spin-polarised, light settings) and 2.2 min (72 k-points) on 16 vCPUs.", "The learned potential PET-OMat, finite-difference Hessian to precondition DFT's relaxation, 2 runs (11 atoms): 12 s each on 4 vCPUs (Intel Xeon).", "VASP, optB86b-vdW relaxation, 2 runs (11 atoms): 2.0 min (3×3×3 k-mesh, 4 steps) and 3.4 min (72 k-points, 3 steps) on 16 vCPUs (AMD EPYC).", "VASP, optB86b-vdW single point with band energies (11 atoms, 72 k-points, bands at 132 k-points): 4.4 min on 16 vCPUs (AMD EPYC).", "Together these used 3.5 vCPU-hours."]}}